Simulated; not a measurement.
{"formula": "Ca2MgCrN4", "space_group": "Pmn2_1", "property": "Pockels effect", "method": {"name": "r²SCAN perturbation theory for χ⁽²⁾, the Raman tensors, the Born charges and the vibrations at Γ, in a clamped cell at 0 K and at low optical frequency", "program": "The DFT code, with our own scripts for combining those by Veithen, Gonze and Ghosez's formula", "known_error": "In our tests on ten bulk crystals with gaps over 1.5 eV in r²SCAN, a main entry was typically 16% from the measured one and 0.6 to 1.3 times it, but three or four times off against films of AlN and GaN, and other entries were rougher."}, "notes": ["r is in Voigt's notation, with x, y and z along a, b and c. Symmetry gives the entries that aren't listed, and all change sign in the inverted crystal.", "Each largest value is over all polarisations of the light and directions of the field. The field's sense, which isn't given, is the one that makes r positive, and its parts' signs follow that.", "A field E changes the refractive index n by −n³rE/2.", "The remaining notes are on the crystal's structure and ground state.", "The gap in r²SCAN is typically 20 to 30% too narrow, by our tests."], "caution": "The crystal's structure or ground state is in some doubt; see the notes after the results.", "structure": {"cell": {"a": 6.875, "b": 6.209, "c": 5.384}, "sites": [["Ca", "4b", 0.2487, 0.1888, 0], ["Mg", "2a", 0, 0.3427, 0.4864], ["Cr", "2a", 0, 0.6689, 0.9769], ["N", "2a", 0, 0.4212, 0.1163], ["N", "2a", 0, 0.6287, 0.6652], ["N", "4b", 0.2193, 0.8111, 0.0455]], "relaxed_in": "r²SCAN", "starting_structure": "a calculated one from the Alexandria database"}, "values": {"largest_r_pm_per_V": 2.7, "largest_n3r_pm_per_V": 33.2, "largest_n3r_over_the_permittivity_along_the_field_pm_per_V": 2.58, "of_the_largest_r": {"light_polarised": "along c", "field": "along c", "electrons_part_pm_per_V": 1.46, "ions_part_pm_per_V": 1.24, "clamped_permittivity_along_the_field": 12.8, "vibrations_that_give_most": [{"frequency_cm-1": 224, "part_pm_per_V": 1.33, "kinetic_energy": "58% on Ca, 23% on N and 17% on Cr"}, {"frequency_cm-1": 783, "part_pm_per_V": -0.48, "kinetic_energy": "73% on N and 26% on Cr"}, {"frequency_cm-1": 125, "part_pm_per_V": 0.39, "kinetic_energy": "49% on Ca, 31% on N and 11% on Mg"}]}, "r_pm_per_V": {"r33": 2.7, "r23": -0.67, "r51": -0.66, "r42": -0.23, "r13": -0.21}, "electrons_parts_pm_per_V": {"r33": 1.46, "r23": -0.59, "r51": -0.46, "r42": -0.58, "r13": -0.42}, "ions_parts_pm_per_V": {"r33": 1.24, "r23": -0.08, "r51": -0.2, "r42": 0.34, "r13": 0.21}, "refractive_indices_for_light_polarised": {"along a": 2.409, "along b": 2.277, "along c": 2.306}}, "ground_state": {"method": "r²SCAN", "program": "dft", "energy_above_hull_meV_per_atom": 106, "magnetic_order": "none"}, "notes_on_the_results": {"notes": ["The electrons' response keeps r²SCAN's own gap, which is about 1.8 eV on its k-mesh, though a mesh can miss the band edges. The cell is clamped, as above its acoustic resonances, so the part that a piezoelectric strain adds is left out.", "The product n³r is largest for about the same light and field as r.", "The ratio of n³r to the clamped permittivity along the field is largest for about the same light and field as r.", "The remaining notes are on the crystal's structure and ground state.", "In a separate calculation of its elastic constants at 0 K, a strain lowered the structure's energy, so it came out mechanically unstable. These values are for it undistorted."]}, "run_times": {"this_property": ["r²SCAN DFPT Raman tensors and χ⁽²⁾ with their ground state (16 atoms, 80 k-points, further k-points of its own for the field's response): 68 s on 16 vCPUs (Intel Xeon).", "r²SCAN DFPT Γ-point phonons, permittivity and Born charges with their ground state (16 atoms, 72 k-points, further k-points of its own for the field's response): 51 s on 16 vCPUs (Intel Xeon).", "Together these used 32 vCPU-minutes."]}}